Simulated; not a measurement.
{"formula": "KFeMo2O8", "space_group": "C2/c", "property": "magnetic ground state among collinear orders", "method": {"name": "r²SCAN+U (U = 2.5 eV on Fe and 2.7 eV on Mo)", "program": "dft", "known_error": "On oxides and halides with a U in our tests, it told rightly whether a magnet has a net moment or is an antiferromagnet in 158 of 184, missed measured ordered moments by 0.3 μB on average, and gave an order to 10 of 11 that really have none. Its competing phases and elements may have used any of our builds. Put on one zero, their energies agreed within 0.13 meV per atom in nine of ten, but about one magnetic run in fifty ended in another state."}, "notes": ["The moments are spins alone, and a site's is that within a sphere whose radius is about 0.4 of its atom's shortest bond.", "A label such as O3 counts that element's sites, in the structure's order.", "In our tests on oxides, the gap in r²SCAN with a U missed measured ones by 0.5 eV on average, and was about as often too wide as too narrow."], "caution": "Some of these results are doubtful; see the notes after them.", "values": {"magnetic_order": "antiferromagnetic", "kind_of_order_is_decided_in_this_method": true, "net_moment_μB_per_formula_unit": 0.0, "site_moments_μB": {"Fe": [4.04, -4.04], "O3": [0.06, -0.06], "O1": [0.07, -0.07], "O2": [0.06, -0.06]}, "list_of_orders": [{"order": "spins opposed in 2/3 of the Fe–Fe pairs at 5.69 Å and half at 7.06 Å", "energy_meV_per_magnetic_atom": -0.5}, {"order": "the ground state's order (spins opposed in 2/3 of the Fe–Fe pairs at 5.69 Å and all at 7.06 Å)", "energy_meV_per_magnetic_atom": -0.5}, {"order": "spins opposed in 2/3 of the Fe–Fe pairs at 5.69 Å and none at 7.06 Å", "energy_meV_per_magnetic_atom": -0.5}, {"order": "spins opposed in none of the Fe–Fe pairs at 5.69 Å and all at 7.06 Å", "energy_meV_per_magnetic_atom": -0.1}, {"order": "parallel spins", "energy_meV_per_magnetic_atom": 0}]}, "structure": {"cell": {"a": 9.866, "b": 5.606, "c": 14.361, "beta": 90.8}, "sites": [["K", "4e", 0, 0.0542, 0.25], ["Fe", "4a", 0, 0, 0], ["Mo", "8f", 0.1711, 0.4779, 0.6186], ["O", "8f", 0.0766, 0.2097, 0.5998], ["O", "8f", 0.0924, 0.2795, 0.0601], ["O", "8f", 0.1584, 0.0596, 0.4185], ["O", "8f", 0.1729, 0.4592, 0.2359]], "relaxed_in": "r²SCAN+U (U = 2.5 eV on Fe and 2.7 eV on Mo)", "starting_structure": "a calculated one from the Materials Project"}, "ground_state": {"method": "r²SCAN+U", "program": "dft", "energy_above_hull_meV_per_atom": 0}, "notes_on_the_results": {"notes": ["By their coarse meshes of k-points, the list's energies can be several meV off.", "The crystal's relaxation began in space group P-3c1 with 24 atoms in the primitive cell, and didn't keep that symmetry.", "Spins are parallel out to 5.61 Å, and opposed in all of the Fe–Fe pairs at 5.67 Å and in all at 7.18 Å. The spins form alternating (1 0 −1) layers, 4.1 Å apart.", "This is the lowest state found from seven collinear starts. The list's distances and energies, per Fe, are from rougher runs with fewer k-points, on the structure to which parallel spins first relaxed. With the two compared states relaxed and with the full k-points, this state lies 1.4 meV per Fe below parallel spins. The list leaves out further states, from 0.0 up.", "Parallel spins gain 18.2 meV per Fe by a distortion that changes the crystal's symmetry, to which an opposed order led, and the comparison allows for that."]}}